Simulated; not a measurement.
{"formula": "PbBiO2Cl", "space_group": "Cmcm", "property": "electronic permittivity and Born charges", "method": {"name": "HSE06 perturbation theory, with the ions held, on the structure from r²SCAN", "program": "dft", "known_error": "In our tests of HSE06 on 19 crystals without moments, the electronic permittivity was typically 2% from the measured one, and at worst 35% too low."}, "notes": ["The indices and the reflectance, at normal incidence, hold well below the gap and above the vibrations, and the polarisability is by Clausius and Mossotti's relation. A single permittivity is a mean over directions, and the single index and the reflectance follow from the mean electronic permittivity. The principal indices are listed lowest first, and the birefringence is their spread.", "Tensors have x along a and y in the plane of a and b, and a Born tensor is that of the atom at its site's listed position, with a row for each direction of the field.", "The structure's stability wasn't tested in HSE06.", "The values leave out spin–orbit coupling.", "The remaining notes are on the crystal's structure and ground state.", "With spin–orbit coupling a gap in r²SCAN is usually too narrow, so it needn't be nearer the real one than the gap without."], "structure": {"cell": {"a": 5.649, "b": 12.501, "c": 5.592}, "sites": [["Pb", "4c", 0, 0.1064, 0.25], ["Bi", "4c", 0, 0.4118, 0.25], ["O", "8e", 0.2634, 0, 0], ["Cl", "4c", 0, 0.7549, 0.25]], "relaxed_in": "r²SCAN", "starting_structure": "a measured one from the Crystallography Open Database"}, "values": {"electronic_permittivity": 5.0, "refractive_index": 2.24, "principal_refractive_indices": [2.17, 2.256, 2.281], "birefringence": 0.111, "reflectance_below_the_gap": 0.146, "electronic_polarisability_Å3_per_formula_unit": 13.5, "electronic_permittivity_tensor": [[5.09, 0, 0], [0, 4.71, 0], [0, 0, 5.2]], "born_charges_e": [{"site": "Pb", "mean": 3.4, "tensor": [[3.81, 0, 0], [0, 2.93, 0], [0, 0, 3.45]]}, {"site": "Bi", "mean": 4.07, "tensor": [[4.14, 0, 0], [0, 3.19, 0], [0, 0, 4.87]]}, {"site": "O", "mean": -2.79, "tensor": [[-3.05, 0, 0], [0, -2.13, 0.08], [0, 0.42, -3.2]]}, {"site": "Cl", "mean": -1.87, "tensor": [[-1.85, 0, 0], [0, -1.85, 0], [0, 0, -1.91]]}]}, "ground_state": {"method": "r²SCAN", "program": "dft", "energy_above_hull_meV_per_atom": 0, "magnetic_order": "none"}, "notes_on_the_results": {"notes": ["The remaining notes are on the crystal's structure and ground state.", "Without spin–orbit coupling, a wide gap in r²SCAN of an oxide of Bi is typically within about 10% of the measured edge of absorption."]}, "run_times": {"this_property": ["HSE06 single point (10 atoms, 36 k-points): 11 s on 16 vCPUs (AMD EPYC).", "HSE06 DFPT permittivity and Born charges with their ground state (10 atoms, 36 k-points, further k-points of its own for the field's response): 55 s on 16 vCPUs (AMD EPYC).", "Together these used 18 vCPU-minutes."]}}